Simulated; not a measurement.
{"formula": "Sr2MoO4", "space_group": "Pbca", "property": "orbital make-up of the electronic states", "method": {"name": "r²SCAN+U (U = 2.7 eV on Mo), with Löwdin's projections of the states", "program": "our DFT code", "known_error": "In our tests on eleven compounds of Cr to Ni, VASP's U, which acts on other orbitals than our DFT code's, gave the d states 1 to 9 points more of the valence edge, in one made the lowest empty state another band's, and moved the d states' centre up by up to 0.4 eV and the anion's p down by up to 0.6 in the five where those were compared, while another choice of orbitals often changes a share by 10 to 60% of itself."}, "notes": ["Our DFT code projects the states on free atoms' orbitals, made orthogonal by Löwdin's method, and our own script averages over energy, so counts and shares are approximate.", "A shell's centre is the mean energy of the middle 80% of its filled states, over all its element's atoms, and its marks are the means around their 10% and 90% points. Its count includes its share of the bonds, so a formally empty shell has one too.", "What a shell has below the lowest energy that is counted, as in the 2s bands of N, O and F, is left out, so its count can be short.", "Energies are from the valence-band top, and states are counted down to −12 eV. A shell may have gaps between its marks, so its centre is a mean and needn't be a level. Weight in a distant band can pull a mark far out, and the centre too.", "The U lowers the filled states of the shell that it acts on and raises the empty ones, so these figures depend on its size.", "The shares of the highest filled and the lowest empty state are means over any states that are degenerate with them. Those within 0.3 eV can differ, since a flatter band nearby can outweigh that state.", "The rest of the states lies in shells that aren't named, such as most elements' outer s, or in no orbital, as between the atoms. Most metals' empty p shells aren't projected on, so their neighbours' counts and shares take in part of that weight.", "The empty d shell of Sr is projected on for the shares, and not for the counts.", "The d shell of Sr is wide enough to take in part of the neighbours' states, so its weight in the filled states can be too high.", "The remaining notes are on the crystal's structure and ground state.", "The crystal's structure is within 0.1 Å of space group Cmce.", "The gap in r²SCAN+U may be too narrow, but a U on Mo or W can also open a gap in a crystal that is really a metal.", "r²SCAN+U can choose the wrong magnetic order, or give one to a crystal that really has none."], "caution": "The crystal's structure or ground state is in some doubt; see the notes after the results.", "structure": {"cell": {"a": 5.646, "b": 12.471, "c": 5.756}, "sites": [["Sr", "8c", -0.0004, 0.1442, 0.4887], ["Mo", "4a", 0, 0, 0], ["O", "8c", -0.0011, 0.6621, 0.4638], ["O", "8c", 0.2452, 0.5112, 0.7448]], "relaxed_in": "r²SCAN+U (U = 2.7 eV on Mo)", "starting_structure": "a calculated one from the Alexandria database"}, "values": {"filled_shells": {"Mo 4d": {"electrons_per_atom": 3.8, "centre_eV": -4.25, "lower_mark_eV": -6.6, "upper_mark_eV": -0.4}, "O 2p": {"electrons_per_atom": 5.2, "centre_eV": -3.79, "lower_mark_eV": -5.9, "upper_mark_eV": -2.2}}, "shares_within_0.3_eV_of_the_valence_band_top_percent": {"Mo 4d": 52, "O 2p": 44, "Sr 4d": 3, "the rest": 2}, "shares_within_0.3_eV_of_the_conduction_band_bottom_percent": {"Mo 4d": 69, "O 2p": 21, "Sr 4d": 7, "the rest": 3}, "shares_of_the_highest_filled_state_percent": {"Mo 4d": 52, "O 2p": 45, "Sr 4d": 2, "the rest": 1}, "shares_of_the_lowest_empty_state_percent": {"Mo 4d": 69, "O 2p": 20, "Sr 4d": 10, "the rest": 2}}, "ground_state": {"method": "r²SCAN+U", "program": "our DFT code", "energy_above_hull_meV_per_atom": 0, "magnetic_order": "antiferromagnetic"}, "notes_on_the_results": {"notes": ["The remaining notes are on the crystal's structure and ground state.", "Against the structure on which the magnetic orders were first compared, the lowest one's relaxation strains the crystal by up to 1.9% and shifts atoms by up to 0.06 Å.", "The electrons with a U may settle in several states, and this is the lowest that a search found in this cell."]}, "run_times": {"this_property": ["Our DFT code, r²SCAN+U single point with density of states, 2 runs (28 atoms, 75 k-points, 500-point k-mesh for the density of states, spin-polarised): 2.1 to 3.4 min each on 16 vCPUs (AMD EPYC).", "Of these, the runs added for the analysis of the shells (methods run: r²SCAN+U) used 54 vCPU-minutes.", "Of these, the runs added for the analysis of the band edges (methods run: r²SCAN+U) used 34 vCPU-minutes.", "A calculation may also rest on runs that weren't added for it."]}}